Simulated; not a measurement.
{"series": "interstitial O beside site 149 in a stack of orthorhombic Hf₀.₅Zr₀.₅O₂(100) on amorphous SiO₂, and in stacks of the same bonding, by the share of Zr among Hf and Zr", "what_changes": "the share of Zr among Hf and Zr", "about": "These values are gathered from the members' own records, and the series may have further members that aren't given here. A pair of members is compared in the methods that have both. The methods disagree on it if two put it in opposite orders, each by more than any stated margin, and it's otherwise too close to tell if one is within that margin. Signs are counted likewise. A percentage is null where the mean size is within the margin. Agreement between methods doesn't show that they're right.", "quantities": [{"quantity": "the formation energy of charge −1, in eV, with atoms exchanged with their elements and the Fermi level at the valence edge that each member names", "methods_and_checks": ["Plane-wave PAW DFT, with waves that fade out about a cutoff of 510 eV and end at 561, the one k-point (¼, ¼, ¼) and 0.01 eV of Gaussian smearing. The meta-GGA r²SCAN and the screened hybrid HSE06 each relaxed all the atoms, at a fixed lattice. Each cell is a periodic stack of 200 to 350 atoms or so, and a charge's images are corrected for in a model of layered dielectrics. Each charge has the lowest form that a search found near that site with the charge kept at the defect. Where a level lies outside the stack's gap, one of its charges is only metastable, and may lie several eV over a form that gives its carrier to the bands. A layer's band edges are calculated apart, in the same functional on a k-mesh, and lined up by the potential at its inner atoms. They are the bulk material's, and lack a thin layer's confinement, though a monolayer's are those of the lone sheet. A crystal's have r²SCAN's shift from spin–orbit coupling, which nothing else has, and a glass's lie in the tails of its bands. Against 10 measured levels of dangling bonds at Si and SiC under SiO₂, HSE06 was 0.58 eV off on average (28% of the gap). That failed our check, as it did no better between like cases than predicting no change. On Si its +1/0 levels were on average 0.31 eV too low (28%), and its 0/−1 levels 0.13 eV too high (12%). On SiC those of a C adatom over a second-layer C, which may not be the measured centre, were 2.01 eV too high (62%). Against 46 measured levels of main-group defects in bulk crystals, placed in the middle of such stacks' channels, HSE06 gave a value for 43, and was 0.13 eV off on average (7% of the gap). That missed our marks, but beat predicting no change between like cases. Against 24 measured levels of transition metals placed likewise, HSE06 was 0.18 eV off on average (13% of the gap). That passed our check. Against 9 measured levels in insulators, which are less surely assigned, HSE06 gave a value for 7, and was 0.54 eV off on average (8% of the insulator's calculated gap), mostly too low. That missed our marks, but beat predicting no change between like cases. Against 36 measured valence offsets at insulators, HSE06 was 0.73 eV off on average (36% of their size), mostly too low. That missed our marks, but beat predicting no change between like cases. HSE06's isotropic hyperfine couplings were a median of 22% from 9 measured ones. That missed our marks, but beat predicting no change between like cases."], "members": [{"member": "0%: interstitial O, 1.8 Å into the amorphous SiO₂ from interface 2, orthorhombic HfO₂(100) over amorphous SiO₂ (started beside O149), from the valence edge of orthorhombic HfO₂", "note": "In charge −1 the atoms ended in different forms in HSE06 and r²SCAN, so part of their difference is one of structure. In HSE06's charge 0, −1 and −2 the added atom has displaced one of the stack's own, which leaves O224 or O140 as the interstitial. ", "HSE06": 5.08, "HISS": 5.74, "r²SCAN": 3.99}, {"member": "50%: interstitial O, 5.4 Å into the amorphous SiO₂ from interface 2, orthorhombic Hf₀.₅Zr₀.₅O₂(100) over amorphous SiO₂ (started beside O149), from the valence edge of orthorhombic Hf₀.₅Zr₀.₅O₂", "note": "In HSE06's charge 0 the added atom has displaced one of the stack's own, which leaves O224 as the interstitial. In HSE06's charge −1 and −2 the added atom has pushed one of the stack's own over 2 Å away. The place given is the added atom's, and the trap may lie several Å from it.", "HSE06": 5.19, "HISS": 5.95, "r²SCAN": 4.08}], "agreement": {"margin": 0.05, "all methods": {"on_each_member's_sign": {"agree": 2, "disagree": 0}, "on_each_pair's_order": {"agree": 1, "disagree": 0}}, "HISS against HSE06": {"on_each_member's_sign": {"agree": 2, "disagree": 0}, "on_each_pair's_order": {"agree": 1, "disagree": 0}, "mean_difference": 0.71, "mean_absolute_difference_as_percent_of_the_mean_size": 13.8, "mean_absolute_difference_in_changes_between_members_as_percent_of_their_mean_size": 90.9}, "r²SCAN against HSE06": {"on_each_member's_sign": {"agree": 2, "disagree": 0}, "on_each_pair's_order": {"agree": 1, "disagree": 0}, "mean_difference": -1.1, "mean_absolute_difference_as_percent_of_the_mean_size": 21.4, "mean_absolute_difference_in_changes_between_members_as_percent_of_their_mean_size": 18.2}}}, {"quantity": "the formation energy of charge −2, in eV, with atoms exchanged with their elements and the Fermi level at the valence edge that each member names", "methods_and_checks": ["Plane-wave PAW DFT, with waves that fade out about a cutoff of 510 eV and end at 561, the one k-point (¼, ¼, ¼) and 0.01 eV of Gaussian smearing. The meta-GGA r²SCAN and the screened hybrid HSE06 each relaxed all the atoms, at a fixed lattice. Each cell is a periodic stack of 200 to 350 atoms or so, and a charge's images are corrected for in a model of layered dielectrics. Each charge has the lowest form that a search found near that site with the charge kept at the defect. Where a level lies outside the stack's gap, one of its charges is only metastable, and may lie several eV over a form that gives its carrier to the bands. A layer's band edges are calculated apart, in the same functional on a k-mesh, and lined up by the potential at its inner atoms. They are the bulk material's, and lack a thin layer's confinement, though a monolayer's are those of the lone sheet. A crystal's have r²SCAN's shift from spin–orbit coupling, which nothing else has, and a glass's lie in the tails of its bands. Against 10 measured levels of dangling bonds at Si and SiC under SiO₂, HSE06 was 0.58 eV off on average (28% of the gap). That failed our check, as it did no better between like cases than predicting no change. On Si its +1/0 levels were on average 0.31 eV too low (28%), and its 0/−1 levels 0.13 eV too high (12%). On SiC those of a C adatom over a second-layer C, which may not be the measured centre, were 2.01 eV too high (62%). Against 46 measured levels of main-group defects in bulk crystals, placed in the middle of such stacks' channels, HSE06 gave a value for 43, and was 0.13 eV off on average (7% of the gap). That missed our marks, but beat predicting no change between like cases. Against 24 measured levels of transition metals placed likewise, HSE06 was 0.18 eV off on average (13% of the gap). That passed our check. Against 9 measured levels in insulators, which are less surely assigned, HSE06 gave a value for 7, and was 0.54 eV off on average (8% of the insulator's calculated gap), mostly too low. That missed our marks, but beat predicting no change between like cases. Against 36 measured valence offsets at insulators, HSE06 was 0.73 eV off on average (36% of their size), mostly too low. That missed our marks, but beat predicting no change between like cases. HSE06's isotropic hyperfine couplings were a median of 22% from 9 measured ones. That missed our marks, but beat predicting no change between like cases."], "members": [{"member": "0%: interstitial O, 2.3 Å into the amorphous SiO₂ from interface 2, orthorhombic HfO₂(100) over amorphous SiO₂ (started beside O149), from the valence edge of orthorhombic HfO₂", "note": "In charge −1 the atoms ended in different forms in HSE06 and r²SCAN, so part of their difference is one of structure. In HSE06's charge 0, −1 and −2 the added atom has displaced one of the stack's own, which leaves O224 or O140 as the interstitial. ", "HSE06": 7.62, "HISS": 8.96, "r²SCAN": 5.76}, {"member": "50%: interstitial O, 5.3 Å into the amorphous SiO₂ from interface 2, orthorhombic Hf₀.₅Zr₀.₅O₂(100) over amorphous SiO₂ (started beside O149), from the valence edge of orthorhombic Hf₀.₅Zr₀.₅O₂", "note": "In HSE06's charge 0 the added atom has displaced one of the stack's own, which leaves O224 as the interstitial. In HSE06's charge −1 and −2 the added atom has pushed one of the stack's own over 2 Å away. The place given is the added atom's, and the trap may lie several Å from it.", "HISS": 9.68}]}, {"quantity": "the formation energy of charge 0, in eV, with atoms exchanged with their elements", "methods_and_checks": ["Plane-wave PAW DFT, with waves that fade out about a cutoff of 510 eV and end at 561, the one k-point (¼, ¼, ¼) and 0.01 eV of Gaussian smearing. The meta-GGA r²SCAN and the screened hybrid HSE06 each relaxed all the atoms, at a fixed lattice. Each cell is a periodic stack of 200 to 350 atoms or so, and a charge's images are corrected for in a model of layered dielectrics. Each charge has the lowest form that a search found near that site with the charge kept at the defect. Where a level lies outside the stack's gap, one of its charges is only metastable, and may lie several eV over a form that gives its carrier to the bands. A layer's band edges are calculated apart, in the same functional on a k-mesh, and lined up by the potential at its inner atoms. They are the bulk material's, and lack a thin layer's confinement, though a monolayer's are those of the lone sheet. A crystal's have r²SCAN's shift from spin–orbit coupling, which nothing else has, and a glass's lie in the tails of its bands. Against 10 measured levels of dangling bonds at Si and SiC under SiO₂, HSE06 was 0.58 eV off on average (28% of the gap). That failed our check, as it did no better between like cases than predicting no change. On Si its +1/0 levels were on average 0.31 eV too low (28%), and its 0/−1 levels 0.13 eV too high (12%). On SiC those of a C adatom over a second-layer C, which may not be the measured centre, were 2.01 eV too high (62%). Against 46 measured levels of main-group defects in bulk crystals, placed in the middle of such stacks' channels, HSE06 gave a value for 43, and was 0.13 eV off on average (7% of the gap). That missed our marks, but beat predicting no change between like cases. Against 24 measured levels of transition metals placed likewise, HSE06 was 0.18 eV off on average (13% of the gap). That passed our check. Against 9 measured levels in insulators, which are less surely assigned, HSE06 gave a value for 7, and was 0.54 eV off on average (8% of the insulator's calculated gap), mostly too low. That missed our marks, but beat predicting no change between like cases. Against 36 measured valence offsets at insulators, HSE06 was 0.73 eV off on average (36% of their size), mostly too low. That missed our marks, but beat predicting no change between like cases. HSE06's isotropic hyperfine couplings were a median of 22% from 9 measured ones. That missed our marks, but beat predicting no change between like cases."], "members": [{"member": "0%: interstitial O, 4.8 Å into the amorphous SiO₂ from interface 1, orthorhombic HfO₂(100) under amorphous SiO₂ (started beside O149), from the valence edge of orthorhombic HfO₂", "note": "In charge −1 the atoms ended in different forms in HSE06 and r²SCAN, so part of their difference is one of structure. In HSE06's charge 0, −1 and −2 the added atom has displaced one of the stack's own, which leaves O224 or O140 as the interstitial. ", "HSE06": 1.88, "HISS": 1.88, "r²SCAN": 1.8}, {"member": "50%: interstitial O, 4.8 Å into the amorphous SiO₂ from interface 1, orthorhombic Hf₀.₅Zr₀.₅O₂(100) under amorphous SiO₂ (started beside O149), from the valence edge of orthorhombic Hf₀.₅Zr₀.₅O₂", "note": "In HSE06's charge 0 the added atom has displaced one of the stack's own, which leaves O224 as the interstitial. In HSE06's charge −1 and −2 the added atom has pushed one of the stack's own over 2 Å away. The place given is the added atom's, and the trap may lie several Å from it.", "HSE06": 1.84, "HISS": 1.86, "r²SCAN": 1.78}], "agreement": {"margin": 0.05, "all methods": {"on_each_member's_sign": {"agree": 2, "disagree": 0}, "on_each_pair's_order": {"agree": 0, "disagree": 0, "too_close_to_tell": 1}}, "HISS against HSE06": {"on_each_member's_sign": {"agree": 2, "disagree": 0}, "on_each_pair's_order": {"agree": 0, "disagree": 0, "too_close_to_tell": 1}, "mean_difference": 0.01, "mean_absolute_difference_as_percent_of_the_mean_size": 0.5, "mean_absolute_difference_in_changes_between_members_as_percent_of_their_mean_size": null}, "r²SCAN against HSE06": {"on_each_member's_sign": {"agree": 2, "disagree": 0}, "on_each_pair's_order": {"agree": 0, "disagree": 0, "too_close_to_tell": 1}, "mean_difference": -0.07, "mean_absolute_difference_as_percent_of_the_mean_size": 3.8, "mean_absolute_difference_in_changes_between_members_as_percent_of_their_mean_size": null}}}, {"quantity": "the level 0/−1, in eV over the valence edge that each member names", "methods_and_checks": ["Plane-wave PAW DFT, with waves that fade out about a cutoff of 510 eV and end at 561, the one k-point (¼, ¼, ¼) and 0.01 eV of Gaussian smearing. The meta-GGA r²SCAN and the screened hybrid HSE06 each relaxed all the atoms, at a fixed lattice. Each cell is a periodic stack of 200 to 350 atoms or so, and a charge's images are corrected for in a model of layered dielectrics. Each charge has the lowest form that a search found near that site with the charge kept at the defect. Where a level lies outside the stack's gap, one of its charges is only metastable, and may lie several eV over a form that gives its carrier to the bands. A layer's band edges are calculated apart, in the same functional on a k-mesh, and lined up by the potential at its inner atoms. They are the bulk material's, and lack a thin layer's confinement, though a monolayer's are those of the lone sheet. A crystal's have r²SCAN's shift from spin–orbit coupling, which nothing else has, and a glass's lie in the tails of its bands. Against 10 measured levels of dangling bonds at Si and SiC under SiO₂, HSE06 was 0.58 eV off on average (28% of the gap). That failed our check, as it did no better between like cases than predicting no change. On Si its +1/0 levels were on average 0.31 eV too low (28%), and its 0/−1 levels 0.13 eV too high (12%). On SiC those of a C adatom over a second-layer C, which may not be the measured centre, were 2.01 eV too high (62%). Against 46 measured levels of main-group defects in bulk crystals, placed in the middle of such stacks' channels, HSE06 gave a value for 43, and was 0.13 eV off on average (7% of the gap). That missed our marks, but beat predicting no change between like cases. Against 24 measured levels of transition metals placed likewise, HSE06 was 0.18 eV off on average (13% of the gap). That passed our check. Against 9 measured levels in insulators, which are less surely assigned, HSE06 gave a value for 7, and was 0.54 eV off on average (8% of the insulator's calculated gap), mostly too low. That missed our marks, but beat predicting no change between like cases. Against 36 measured valence offsets at insulators, HSE06 was 0.73 eV off on average (36% of their size), mostly too low. That missed our marks, but beat predicting no change between like cases. HSE06's isotropic hyperfine couplings were a median of 22% from 9 measured ones. That missed our marks, but beat predicting no change between like cases."], "members": [{"member": "0%: interstitial O, in charge 0, 4.8 Å into the amorphous SiO₂ from interface 1, orthorhombic HfO₂(100) under amorphous SiO₂; in charge −1, 1.8 Å into the amorphous SiO₂ from interface 2, orthorhombic HfO₂(100) over amorphous SiO₂ (started beside O149), from the valence edge of orthorhombic HfO₂", "note": "In HSE06 these two charges are never the lowest together. In charge −1 the atoms ended in different forms in HSE06 and r²SCAN, so part of their difference is one of structure. In HSE06's charge 0, −1 and −2 the added atom has displaced one of the stack's own, which leaves O224 or O140 as the interstitial. ", "HSE06": 3.2, "HISS": 3.85, "TASK": 2.14, "r²SCAN": 2.2}, {"member": "50%: interstitial O, in charge 0, 4.8 Å into the amorphous SiO₂ from interface 1, orthorhombic Hf₀.₅Zr₀.₅O₂(100) under amorphous SiO₂; in charge −1, 5.4 Å into the amorphous SiO₂ from interface 2, orthorhombic Hf₀.₅Zr₀.₅O₂(100) over amorphous SiO₂ (started beside O149), from the valence edge of orthorhombic Hf₀.₅Zr₀.₅O₂", "note": "In HSE06 these two charges are never the lowest together. In HSE06's charge 0 the added atom has displaced one of the stack's own, which leaves O224 as the interstitial. In HSE06's charge −1 and −2 the added atom has pushed one of the stack's own over 2 Å away. The place given is the added atom's, and the trap may lie several Å from it.", "HSE06": 3.35, "HISS": 4.09, "TASK": 2.13, "r²SCAN": 2.3}], "agreement": {"margin": 0.05, "HISS against HSE06": {"on_each_member's_sign": {"agree": 2, "disagree": 0}, "on_each_pair's_order": {"agree": 1, "disagree": 0}, "mean_difference": 0.695, "mean_absolute_difference_as_percent_of_the_mean_size": 21.2, "mean_absolute_difference_in_changes_between_members_as_percent_of_their_mean_size": 60.0}, "TASK against HSE06": {"on_each_member's_sign": {"agree": 2, "disagree": 0}, "on_each_pair's_order": {"agree": 0, "disagree": 0, "too_close_to_tell": 1}, "mean_difference": -1.14, "mean_absolute_difference_as_percent_of_the_mean_size": 34.8, "mean_absolute_difference_in_changes_between_members_as_percent_of_their_mean_size": 106.7}, "r²SCAN against HSE06": {"on_each_member's_sign": {"agree": 2, "disagree": 0}, "on_each_pair's_order": {"agree": 1, "disagree": 0}, "mean_difference": -1.03, "mean_absolute_difference_as_percent_of_the_mean_size": 31.3, "mean_absolute_difference_in_changes_between_members_as_percent_of_their_mean_size": 33.3}}}, {"quantity": "the level 0/−2, in eV over the valence edge that each member names", "methods_and_checks": ["Plane-wave PAW DFT, with waves that fade out about a cutoff of 510 eV and end at 561, the one k-point (¼, ¼, ¼) and 0.01 eV of Gaussian smearing. The meta-GGA r²SCAN and the screened hybrid HSE06 each relaxed all the atoms, at a fixed lattice. Each cell is a periodic stack of 200 to 350 atoms or so, and a charge's images are corrected for in a model of layered dielectrics. Each charge has the lowest form that a search found near that site with the charge kept at the defect. Where a level lies outside the stack's gap, one of its charges is only metastable, and may lie several eV over a form that gives its carrier to the bands. A layer's band edges are calculated apart, in the same functional on a k-mesh, and lined up by the potential at its inner atoms. They are the bulk material's, and lack a thin layer's confinement, though a monolayer's are those of the lone sheet. A crystal's have r²SCAN's shift from spin–orbit coupling, which nothing else has, and a glass's lie in the tails of its bands. Against 10 measured levels of dangling bonds at Si and SiC under SiO₂, HSE06 was 0.58 eV off on average (28% of the gap). That failed our check, as it did no better between like cases than predicting no change. On Si its +1/0 levels were on average 0.31 eV too low (28%), and its 0/−1 levels 0.13 eV too high (12%). On SiC those of a C adatom over a second-layer C, which may not be the measured centre, were 2.01 eV too high (62%). Against 46 measured levels of main-group defects in bulk crystals, placed in the middle of such stacks' channels, HSE06 gave a value for 43, and was 0.13 eV off on average (7% of the gap). That missed our marks, but beat predicting no change between like cases. Against 24 measured levels of transition metals placed likewise, HSE06 was 0.18 eV off on average (13% of the gap). That passed our check. Against 9 measured levels in insulators, which are less surely assigned, HSE06 gave a value for 7, and was 0.54 eV off on average (8% of the insulator's calculated gap), mostly too low. That missed our marks, but beat predicting no change between like cases. Against 36 measured valence offsets at insulators, HSE06 was 0.73 eV off on average (36% of their size), mostly too low. That missed our marks, but beat predicting no change between like cases. HSE06's isotropic hyperfine couplings were a median of 22% from 9 measured ones. That missed our marks, but beat predicting no change between like cases."], "members": [{"member": "0%: interstitial O, in charge 0, 4.8 Å into the amorphous SiO₂ from interface 1, orthorhombic HfO₂(100) under amorphous SiO₂; in charge −2, 2.3 Å into the amorphous SiO₂ from interface 2, orthorhombic HfO₂(100) over amorphous SiO₂ (started beside O149), from the valence edge of orthorhombic HfO₂", "note": "In charge −1 the atoms ended in different forms in HSE06 and r²SCAN, so part of their difference is one of structure. In HSE06's charge 0, −1 and −2 the added atom has displaced one of the stack's own, which leaves O224 or O140 as the interstitial. ", "HSE06": 2.87, "HISS": 3.54, "TASK": 1.92, "r²SCAN": 1.98}, {"member": "50%: interstitial O, in charge 0, 4.8 Å into the amorphous SiO₂ from interface 1, orthorhombic Hf₀.₅Zr₀.₅O₂(100) under amorphous SiO₂; in charge −2, 5.3 Å into the amorphous SiO₂ from interface 2, orthorhombic Hf₀.₅Zr₀.₅O₂(100) over amorphous SiO₂ (started beside O149), from the valence edge of orthorhombic Hf₀.₅Zr₀.₅O₂", "note": "In HSE06's charge 0 the added atom has displaced one of the stack's own, which leaves O224 as the interstitial. In HSE06's charge −1 and −2 the added atom has pushed one of the stack's own over 2 Å away. The place given is the added atom's, and the trap may lie several Å from it.", "HSE06": 3.21, "HISS": 3.91, "TASK": 2.26, "r²SCAN": 2.33}], "agreement": {"margin": 0.05, "HISS against HSE06": {"on_each_member's_sign": {"agree": 2, "disagree": 0}, "on_each_pair's_order": {"agree": 1, "disagree": 0}, "mean_difference": 0.685, "mean_absolute_difference_as_percent_of_the_mean_size": 22.5, "mean_absolute_difference_in_changes_between_members_as_percent_of_their_mean_size": 8.8}, "TASK against HSE06": {"on_each_member's_sign": {"agree": 2, "disagree": 0}, "on_each_pair's_order": {"agree": 1, "disagree": 0}, "mean_difference": -0.95, "mean_absolute_difference_as_percent_of_the_mean_size": 31.3, "mean_absolute_difference_in_changes_between_members_as_percent_of_their_mean_size": 0.0}, "r²SCAN against HSE06": {"on_each_member's_sign": {"agree": 2, "disagree": 0}, "on_each_pair's_order": {"agree": 1, "disagree": 0}, "mean_difference": -0.885, "mean_absolute_difference_as_percent_of_the_mean_size": 29.1, "mean_absolute_difference_in_changes_between_members_as_percent_of_their_mean_size": 2.9}}}, {"quantity": "the level −1/−2, in eV over the valence edge that each member names", "methods_and_checks": ["Plane-wave PAW DFT, with waves that fade out about a cutoff of 510 eV and end at 561, the one k-point (¼, ¼, ¼) and 0.01 eV of Gaussian smearing. The meta-GGA r²SCAN and the screened hybrid HSE06 each relaxed all the atoms, at a fixed lattice. Each cell is a periodic stack of 200 to 350 atoms or so, and a charge's images are corrected for in a model of layered dielectrics. Each charge has the lowest form that a search found near that site with the charge kept at the defect. Where a level lies outside the stack's gap, one of its charges is only metastable, and may lie several eV over a form that gives its carrier to the bands. A layer's band edges are calculated apart, in the same functional on a k-mesh, and lined up by the potential at its inner atoms. They are the bulk material's, and lack a thin layer's confinement, though a monolayer's are those of the lone sheet. A crystal's have r²SCAN's shift from spin–orbit coupling, which nothing else has, and a glass's lie in the tails of its bands. Against 10 measured levels of dangling bonds at Si and SiC under SiO₂, HSE06 was 0.58 eV off on average (28% of the gap). That failed our check, as it did no better between like cases than predicting no change. On Si its +1/0 levels were on average 0.31 eV too low (28%), and its 0/−1 levels 0.13 eV too high (12%). On SiC those of a C adatom over a second-layer C, which may not be the measured centre, were 2.01 eV too high (62%). Against 46 measured levels of main-group defects in bulk crystals, placed in the middle of such stacks' channels, HSE06 gave a value for 43, and was 0.13 eV off on average (7% of the gap). That missed our marks, but beat predicting no change between like cases. Against 24 measured levels of transition metals placed likewise, HSE06 was 0.18 eV off on average (13% of the gap). That passed our check. Against 9 measured levels in insulators, which are less surely assigned, HSE06 gave a value for 7, and was 0.54 eV off on average (8% of the insulator's calculated gap), mostly too low. That missed our marks, but beat predicting no change between like cases. Against 36 measured valence offsets at insulators, HSE06 was 0.73 eV off on average (36% of their size), mostly too low. That missed our marks, but beat predicting no change between like cases. HSE06's isotropic hyperfine couplings were a median of 22% from 9 measured ones. That missed our marks, but beat predicting no change between like cases."], "members": [{"member": "0%: interstitial O, in charge −1, 1.8 Å into the amorphous SiO₂ from interface 2, orthorhombic HfO₂(100) over amorphous SiO₂; in charge −2, 2.3 Å into the amorphous SiO₂ from interface 2, orthorhombic HfO₂(100) over amorphous SiO₂ (started beside O149), from the valence edge of orthorhombic HfO₂", "note": "In HSE06 these two charges are never the lowest together. In charge −1 the atoms ended in different forms in HSE06 and r²SCAN, so part of their difference is one of structure. In HSE06's charge 0, −1 and −2 the added atom has displaced one of the stack's own, which leaves O224 or O140 as the interstitial. ", "HSE06": 2.54, "HISS": 3.22, "TASK": 1.7, "r²SCAN": 1.76}, {"member": "50%: interstitial O, in charge −1, 5.4 Å into the amorphous SiO₂ from interface 2, orthorhombic Hf₀.₅Zr₀.₅O₂(100) over amorphous SiO₂; in charge −2, 5.3 Å into the amorphous SiO₂ from interface 2, orthorhombic Hf₀.₅Zr₀.₅O₂(100) over amorphous SiO₂ (started beside O149), from the valence edge of orthorhombic Hf₀.₅Zr₀.₅O₂", "note": "In HSE06 these two charges are never the lowest together. In HSE06's charge 0 the added atom has displaced one of the stack's own, which leaves O224 as the interstitial. In HSE06's charge −1 and −2 the added atom has pushed one of the stack's own over 2 Å away. The place given is the added atom's, and the trap may lie several Å from it."}]}]}